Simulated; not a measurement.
{"formula": "Si", "space_group": "P6_3/mmc", "property": "point defect", "of": {"defect": "Al on Si's site"}, "method": {"name": "r²SCAN supercell at one k-point, searched from several starting structures in PBEsol, corrected for its size, and set against HSE06's band edges", "program": "VASP 6.6.1, with our DFT code for the band edges and the permittivity, and pydefect 0.10.1 for the correction", "known_error": "Twenty-four acceptors' levels were 0.26 eV from measured ones on average, and mostly too deep; formation energies were 0.5 eV off for Schottky and Frenkel pairs, nearly all in halides, and a like calculation of neutral oxygen vacancies was 0.8 eV off."}, "notes": ["Charges from +1 to −1 were calculated, in a supercell of 48 atoms whose images lie 9.9 Å apart. There, at one mean-value k-point, away from Γ, VASP relaxed six defect structures with PBEsol, and then, with r²SCAN, the best at each charge that the defect held. A relaxation stops, often at its first step in the second functional, once it is predicted to gain under 4 meV more in the first or 8 meV in the second, and that gain is counted. One that runs out of steps may have up to 50 meV left. The size correction (after Kumagai and Oba) uses a static permittivity of 11.4 to 12.3 by axis.", "Only the nearest neighbours are listed, so longer bonds may be left out."], "caution": "The crystal's structure or ground state is in some doubt; see the notes after the results.", "values": {"host_band_gap_eV": 0.97, "stable_charges": [0, -1], "transition_levels": [{"charges": "0/-1", "above_valence_band_eV": 0.04, "below_conduction_band_eV": 0.93, "kind": "shallow acceptor"}], "formation_energy_with_fermi_level_at_valence_band_top_eV": {"0": 1.05, "-1": 1.09}, "formation_energy_with_fermi_level_in_mid_gap_eV": 0.61, "growth_for_these_energies": {"favours_the_defect": "most", "chemical_potentials_from_elements_at_0_K_eV": {"Al": 0.0, "Si": 0.0}, "in_equilibrium_with": ["the phases into which the crystal would decompose, in its place", "elemental Al"]}}, "measured": ["Measured on Si (Fd-3m): defect level above the valence band 0.068 eV (for Al, acceptor, substitutional).", "Measured on Si (Fd-3m): defect level above the valence band 0.07 eV (for Al, shallow acceptor, substitutional).", "Measured on Si (diamond, Fd-3m): defect level above the valence band 0.067 eV (single crystal, for Al, acceptor).", "Measured on Si (Fd-3m): defect level above the valence band 0.069 eV (for Al, acceptor, substitutional).", "Measured on Si (Fd-3m): defect level above the valence band 0.072 eV (for Al, shallow acceptor)."], "structure": {"cell": {"a": 3.833, "c": 6.341}, "sites": [["Si", "4f", "1/3", "2/3", 0.0631]], "relaxed_in": "r²SCAN", "starting_structure": "a calculated one from the Materials Project"}, "ground_state": {"method": "r²SCAN", "program": "our DFT code", "energy_above_hull_meV_per_atom": 13, "magnetic_order": "none"}, "notes_on_the_results": {"notes": ["Aligned by the mean electrostatic potential, HSE06's valence-band top lies 0.26 eV below r²SCAN's, and its conduction-band bottom 0.09 eV above r²SCAN's, whose gap is 0.62 eV with the supercell's settings. Unless it is said below, a deep level stays put while those edges move, so its depth changes by that edge's shift.", "The level (0/−1) is shallow: no deeper state of its hole was found by a search that began in PBEsol, and a hydrogen-like model with a calculated band mass of 0.39 free-electron masses binds it by roughly 0.039 eV.", "At a charge of −1, it has 4 Si at 2.42 Å, where Si had 4 Si at 2.36 Å.", "These energies put the crystal 13 meV per atom above its competing phases of other formulas, which is within the functional's error, so it is taken as level with them, which narrows the chemical potentials' range or fixes them.", "The remaining notes are on the crystal's structure and ground state.", "Another structure of this formula, a measured one (COD 4104917) in space group Fd-3m, lies 13 meV per atom below the crystal.", "At its size, the gap in r²SCAN is typically 20 to 40% too narrow, by our tests, and can be under half the real one."]}, "run_times": {"this_property": ["Our DFT code, r²SCAN single point (4 atoms, 144 k-points): 10 s on 4 vCPUs (Intel Xeon).", "Our DFT code, HSE06 single point with band energies (4 atoms, 245 k-points, bands at 2 k-points): 12 s on 16 vCPUs (AMD EPYC).", "Our DFT code, r²SCAN single point with band energies (4 atoms, 320 k-points, bands at 4 k-points): 13 s on 4 vCPUs (Intel Xeon).", "Our DFT code, r²SCAN DFPT Γ-point phonons, permittivity and Born charges with their ground state (4 atoms, 320 k-points, 1,568-point k-mesh for the density and further k-points of its own for the field's response): 2.9 min on 4 vCPUs (Intel Xeon).", "pydefect, finite-size charge corrections, 5 runs: 2 s each on 4 vCPUs (AMD EPYC), summing to 10 s.", "Its runs, timed or not, include those on the perfect crystal, and any on an element, but not those behind its hull of competing phases."]}}